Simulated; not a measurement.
{"molecule": "SnH3(SMe)", "what": "The cross section and rate for the ionisation of trihydrido(methanethiolato)tin by electrons, with its polarisability, in the gas", "formula": "CH6SSn", "ligands": {"SMe": "methanethiolato"}, "about": "Each species is calculated as one molecule in vacuum, in its lowest form found. Molecules are chosen to fill series, and some have never been made.", "series": ["The ions of MH3(SMe), in the gas", "The ions of Sn(SMe)X3, in the gas", "The ions of SnH3X, in the gas", "The ions of SnH₄₋ₙ(SMe)ₙ, in the gas"], "method": {"structure": "The lowest form found of the neutral, a singlet, from starts that the learned potential OrbMol-v2 proposed. It was relaxed in ωB97X-D3(BJ), in PySCF.", "cross_section": "The binary-encounter-Bethe (BEB) model of Kim and Rudd (Phys. Rev. A 50, 3954), a formula with no fitted constant, on the binding and kinetic energies of Hartree–Fock orbitals from PySCF 2.15.1. Those are in def2-TZVP. The level with the largest share (95%) of the orbital that ωB97X-D3(BJ)'s ion lacks is moved to ωB97M-V's vertical ionisation energy, as is any that lies above that, and the others keep Hartree–Fock's energies, which are often too deep. The rates depend strongly on those levels, so they're rougher than the peak. It's the total over all the ions that a collision gives, but leaves out excitation followed by autoionisation. Orbitals of like energies are listed together. Atoms beyond Ne have that basis uncontracted, and SBKJC core potentials, after Huo and Kim (Chem. Phys. Lett. 319, 576). Ionisation from those cores is left out.", "on_G₀W₀'s_levels": "The same sum, on ωB97X-D3(BJ)'s orbitals in that basis, with their binding energies from PySCF's G₀W₀ (density-fitted, by analytic continuation), and with no level moved. Each estimates a band of the photoelectron spectrum, without spin–orbit coupling, though beyond about 20 eV a real band often breaks up into satellites. Levels that DFT puts deeper than 40 eV only keep DFT's energies, and are marked so. A level's make-up is Löwdin's, in the free atoms' orbitals.", "dipole_and_polarisability": "ωB97M-V without its VV10 term, in PySCF, with all electrons in x2c-TZVPPall and diffuse functions. The polarisability is the electronic part alone, from the dipole in small static fields."}, "checks_against_measurements": ["On 13 measured peak cross sections of main-group molecules (etchants, CO2 and halides of Si, Ga, Ge and Sn), BEB on Hartree–Fock's levels is off by a mean of 1.54 Å² (20.6%), and it misses the limits that were set beforehand (20% in values, 50% in their differences, and 85% of those with the right sign). Its mean signed error is -9.8%, and its largest is 3.71 Å². Its differences between related molecules are 38% off, and 10 of the 11 that are clearly not zero have the right sign. On those 13, BEB on G₀W₀'s levels is off by 22.7%, and misses the limits too. On 7 more (alcohols, oxides of nitrogen and C2H2), which are too few to judge, the two are off by 12.5% and 20.6%, or 16.1% and 19.5% with a rough value for SiMe4.", "The rates, and the cross sections away from the peak, aren't checked.", "On 240 measured photoelectron bands up to 20 eV, of 50 small closed-shell molecules with no metal (matched in order), G₀W₀ is off by a mean of 0.24 eV (1.6%) and at most 1.0 eV, which passes the limit of 3% that was set beforehand. On 58 measured first bands of closed shells, many with heavy atoms, G₀W₀ is off by a mean of 0.15 eV (1.3%) and at most 0.5 eV, which passes the limit of 3% that was set beforehand. Radicals' aren't checked.", "On 16 measured polarisabilities (of hydrides, halides, three metallocenes and OsO4), ωB97M-V is off by a mean of 0.31 Å³ (3.6%), which passes the limit of 6% that was set beforehand, as do its trends. It had no case like this one, so this counts as unchecked."], "vertical_ionisation_energy_eV": {"ωB97M-V": 8.9, "PBE0-D3(BJ)": 8.77, "r²SCAN-D4": 8.72, "B2GP-PLYP-D3(BJ)": 8.85, "CCSD(T)": 8.95}, "Hartree–Fock_orbitals_[binding_eV,kinetic_eV,electrons]": [[9.5, 19.4, 2, "moved to the ionisation energy"], [10.9, 18.5, 2], [12.3, 15.2, 2], [12.5, 12.7, 2], [13.5, 21.4, 2], [16.1, 24.6, 4], [18.3, 10.4, 2], [23.1, 21.5, 2], [28.0, 23.8, 2], [306.4, 436.0, 2]], "BEB_cross_section_Å²": {"10 eV": 0.257, "12 eV": 0.882, "15 eV": 2.57, "20 eV": 5.49, "30 eV": 9.25, "50 eV": 11.7, "70 eV": 11.8, "100 eV": 11.0, "200 eV": 8.18, "500 eV": 4.56, "1000 eV": 2.71}, "its_peak": {"eV": 61, "Å²": 11.9}, "BEB_rate_coefficient_for_Maxwellian_electrons_m³_per_s": {"kT = 2 eV": {"value": 4.8e-16, "with_the_methods'_highest_and_lowest_ionisation_energies": [4.7e-16, 5.3e-16]}, "kT = 3 eV": {"value": 3.5e-15, "with_the_methods'_highest_and_lowest_ionisation_energies": [3.4e-15, 3.7e-15]}, "kT = 5 eV": {"value": 2e-14, "with_the_methods'_highest_and_lowest_ionisation_energies": [2e-14, 2.1e-14]}, "kT = 10 eV": {"value": 9.5e-14, "with_the_methods'_highest_and_lowest_ionisation_energies": [9.5e-14, 9.7e-14]}}, "on_G₀W₀'s_levels": {"G₀W₀_levels_[binding_eV,kinetic_eV,electrons,make-up]": [[9.1, 19.8, 2, "87% S 3p"], [10.5, 19.0, 2, "66% S 3p"], [11.9, 15.6, 2, "54% H 1s, 28% Sn 5p"], [12.1, 12.9, 2, "58% H 1s, 35% Sn 5p"], [12.9, 21.7, 2, "38% S 3p, 27% C 2p"], [15.1, 24.7, 4, "55% C 2p, 34% H 1s"], [17.0, 10.6, 2, "42% Sn 5s, 36% H 1s"], [20.4, 22.8, 2, "35% S 3s, 20% H 1s"], [24.2, 23.3, 2, "34% C 2s, 33% S 3s"], [280.3, 435.5, 2, "99% C 1s", "DFT's"]], "BEB_cross_section_Å²": {"10 eV": 0.194, "12 eV": 0.872, "15 eV": 2.79, "20 eV": 6.02, "30 eV": 10.1, "50 eV": 12.6, "70 eV": 12.6, "100 eV": 11.7, "200 eV": 8.68, "500 eV": 4.82, "1000 eV": 2.86}, "its_peak": {"eV": 60, "Å²": 12.7}, "BEB_rate_coefficient_for_Maxwellian_electrons_m³_per_s": {"kT = 2 eV": 5e-16, "kT = 3 eV": 3.7e-15, "kT = 5 eV": 2.2e-14, "kT = 10 eV": 1e-13}, "agreement": "Its first level, at 9.11 eV, is 2% above ωB97M-V's vertical ionisation energy. Its peak is 7% above that on Hartree–Fock's levels, and its rate at kT = 3 eV is 6% above theirs."}, "in_ωB97M-V": {"dipole_moment_D": 1.42, "mean_polarisability_Å³": 11.4}, "atoms_in_ωB97X-D3(BJ)_Å": "Sn 0.000 0.000 0.000; H -0.644 -0.504 -1.486; H 1.699 0.097 -0.057; H -0.630 1.510 0.473; C 0.169 -0.823 3.073; S -0.610 -1.614 1.632; H 1.249 -0.742 2.944; H -0.032 -1.459 3.935; H -0.256 0.163 3.261", "run_times": ["ωB97X-D3(BJ) relaxations of a neutral species, with its vibrations, and its single points in four functionals and with spin–orbit coupling, and its ions at that structure, its Hartree–Fock orbitals and its dipole in small fields, in PySCF (9 atoms): 307 s on 4 vCPUs (Intel Xeon).", "ωB97X-D3(BJ) single points of a neutral and its cation, with the neutral's Hartree–Fock orbitals and G0W0 levels, in PySCF (9 atoms): 39 s on 4 vCPUs (Intel Xeon)."]}